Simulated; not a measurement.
{"formula": "LiMgInMo3O12", "space_group": "P-1", "property": "refractive index and optical absorption", "method": {"name": "r²SCAN by independent particles, moved to HSE06's gap, without excitons, local fields, phonons or spin–orbit coupling", "program": "dft", "known_error": "In our tests on 54 crystals with direct gaps over 1.2 eV, it missed the refractive index measured below the gap by 3% on average, while Abbe numbers were about a quarter too high, and absorption near the edge was often only half the measured."}, "notes": ["The onsets share the error of HSE06's gap. In our tests on 35 oxides of early transition metals to which it gave over 4 eV, HSE06's gap was always wider than the measured one, mostly an edge of absorption, by 1.0 eV on average.", "Coordinates of k are in the reciprocal axes of the conventional cell.", "The remaining notes are on the crystal's structure and ground state.", "In a wide-gap oxide of Ti, V, Nb, Ta, Mo or W, the gap in r²SCAN is typically 0 to 15% below the measured edge of absorption, by our tests."], "structure": {"cell": {"a": 6.988, "b": 8.45, "c": 9.759, "alpha": 96.18, "beta": 106.52, "gamma": 101.67}, "sites": [["Li", "2i", 0.0411, 0.1075, 0.3004], ["Mg", "2i", 0.4609, 0.3058, 0.5061], ["In", "2i", 0.2459, 0.6979, 0.9045], ["Mo", "2i", 0.017, 0.2995, 0.617], ["Mo", "2i", 0.3018, 0.3973, 0.1659], ["Mo", "2i", 0.4943, 0.0072, 0.2486], ["O", "2i", 0.002, 0.1244, 0.695], ["O", "2i", 0.0582, 0.2667, 0.1469], ["O", "2i", 0.1492, 0.2804, 0.4863], ["O", "2i", 0.1506, 0.4762, 0.7565], ["O", "2i", 0.2353, 0.6873, 0.4689], ["O", "2i", 0.2492, 0.5629, 0.0814], ["O", "2i", 0.267, 0.8755, 0.7614], ["O", "2i", 0.3393, 0.9051, 0.074], ["O", "2i", 0.3623, 0.1406, 0.3163], ["O", "2i", 0.4397, 0.2971, 0.0734], ["O", "2i", 0.4448, 0.4752, 0.351], ["O", "2i", 0.4568, 0.136, 0.6398]], "relaxed_in": "r²SCAN", "starting_structure": "a calculated one from the Materials Project"}, "values": {"refractive_index_at_long_wavelengths": 1.91, "electronic_permittivity": 3.63, "refractive_index_at_589_nm": 1.95, "refractive_index_at_589_nm_by_polarisation": {"at 44° from c": 1.94, "at 29° from a": 1.94, "at 29° from b": 1.97}, "birefringence_at_long_wavelengths": 0.029, "birefringence_at_589_nm": 0.031, "abbe_number": 29, "onset_of_direct_absorption_at_1_per_μm_eV": 4.99, "onset_above_band_gap_eV": 0.21, "onset_of_direct_absorption_at_10_per_μm_eV": 5.49, "direct_absorption_at_589_nm_per_μm": 0, "efficiency_of_an_ideal_solar_cell_0.5_μm_thick_by_direct_absorption_percent": 0.0}, "ground_state": {"method": "r²SCAN", "program": "dft", "energy_above_hull_meV_per_atom": 0, "magnetic_order": "none"}, "notes_on_the_results": {"notes": ["Every transition is moved up by 1.06 eV, which makes the least direct gap 4.78 eV, as in HSE06. That is also its band gap.", "The transition across r²SCAN's least direct gap, at the zone-boundary point k = (0, 0, 0.5), is weak: its Kane energy 2|p|²/m is 0.03 eV, as a mean over polarisations. The first transition at that point whose mean Kane energy is 1 eV or more lies 1.24 eV higher.", "Some polarisation reaches 1 per μm at 4.95 eV, and at 5.15 eV all of them do, a spread of 0.19 eV. The first polarisation lies at 37° from c and the last at 6° from a, 76° apart.", "Up to 12 eV, the mean ε₂, smoothed by 0.1 eV, has peaks of 7.4 at 6.3 eV and 5.7 at 8.6 eV."]}, "run_times": {"this_property": ["HSE06 single point with band energies (36 atoms, 12 k-points, bands at 6 k-points): 37 s on 16 vCPUs (AMD EPYC).", "r²SCAN single point with independent-particle optics (36 atoms, 36 k-points, 282 bands, k·p interpolation between the k-points): 83 s on 16 vCPUs (AMD EPYC).", "r²SCAN single point with independent-particle optics (36 atoms, 36 k-points, 1 k-point for the optics, 94 empty bands): 23 s on 16 vCPUs (AMD EPYC).", "Together these used 38 vCPU-minutes."]}}